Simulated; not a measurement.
{"formula": "YbGaGe", "space_group": "P6_3/mmc", "property": "optical response and colour of a metal", "method": {"name": "r²SCAN", "program": "dft", "known_error": "In our tests on 21 metals, its reflectance near 633 nm missed the measured one by 4 percentage points in the median, but by 19 to 28 in copper, TiN and AuAl₂, and in an earlier test by 38 in VN."}, "notes": ["The spectrum is that of independent particles, without local fields or spin–orbit coupling. The free electrons' damping isn't calculated, but taken as 0.1 eV. The transitions between bands are smeared by 0.1 eV, and their lifetimes, which would smooth peaks and dips, are left out.", "A reflectance is a flat surface's at normal incidence, and the colour is that of its mirror reflection in daylight. They and ε are means over polarisations. The film is free-standing and has that mean ε, and the sunlight is AM1.5G. The sphere is far smaller than the wavelength, and a value for a range is a mean over photon energy.", "Correlation, which makes the electrons of a narrow f band heavier, is left out, so the real plasma energies are probably lower. r²SCAN misplaces the f levels of Yb, so the transitions from or to them are unreliable.", "The lowest plasmon is taken as the first energy at which ε₁ rises through zero with an ε₂ under 2, or under 5 if that zero is sharp. The strongest peak of energy loss can lie far higher. Over 8 eV ε₁ often grazes zero, so the plasmon can be many eV wide, and another zero could have counted. Its energy hasn't been tested against measurement.", "The remaining notes are on the crystal's structure and ground state.", "r²SCAN binds trivalent Yb too weakly, by about 0.6 eV for each Yb atom beyond its usual error, and divalent YbCl₂ by 0.4, in our tests against measurement. It also puts Yb's filled 4f levels too high, which narrows the gap of a compound of divalent Yb or closes it."], "caution": "The crystal's structure or ground state is in some doubt; see the notes after the results.", "values": {"unscreened_plasma_energy_of_free_electrons_eV": 2.49, "least_unscreened_plasma_energy_over_polarisations_eV": 2.22, "polarisation_of_plasmon_and_onset": "across c", "lowest_plasmon_eV": 14.01, "interband_onset_eV": null, "reflectance_percent": {"450 nm": 51, "550 nm": 50, "633 nm": 51, "650 nm": 51}, "permittivity_at_633_nm": {"ε1": 8.6, "ε2": 18}, "interband_ε2": {"0.5 eV": 32, "0.75 eV": 32, "1 eV": 21, "1.25 eV": 17, "1.5 eV": 24, "2 eV": 18, "3 eV": 17, "5 eV": 8.8}, "colour_CIELAB": {"L*": 76, "a*": 2, "b*": -1, "C*": 2}, "sunlight_absorbed_by_an_opaque_piece_percent": 49, "daylight_through_a_10_nm_film_percent": 24, "width_of_hyperbolic_range_eV": 0.0, "absorption_of_a_small_sphere_in_water_um2_per_um3": {"400 to 700 nm": 12, "700 to 1350 nm": 4.6}, "mean_interband_ε2_from_800_to_2500_nm": 24}, "structure": {"cell": {"a": 4.156, "c": 16.846}, "sites": [["Yb", "2a", 0, 0, 0], ["Yb", "2b", 0, 0, 0.25], ["Ga", "4f", "1/3", "2/3", 0.1495], ["Ge", "4f", "1/3", "2/3", 0.6096]], "relaxed_in": "r²SCAN", "starting_structure": "a calculated one from the Materials Project"}, "ground_state": {"method": "r²SCAN", "program": "dft", "energy_above_hull_meV_per_atom": 0, "magnetic_order": "none"}, "notes_on_the_results": {"notes": ["The free electrons' plasma energy is 2.49 eV (2.6 across c and 2.2 along c). The plasmon is given for light polarised across c, where the crystal conducts best. That polarisation's ε₁ first rises through zero at 0.45 eV, but with an ε₂ of 35 that is too damped to count as a plasmon. The lowest zero that is sharp, or has little loss, is the plasmon at 14.01 eV.", "Up to 8 eV, the mean ε₂ of the transitions between bands has local peaks of 24 at 1.5 eV and 22 at 2.7 eV. For light polarised across c, the ε₂ of the transitions between bands is already over 1 at 0.3 eV, the lowest energy that is looked at, so no onset is given. A clear window, in which it stays under 1 just above the plasmon, is looked for only where the plasmon lies under 5 eV.", "At 633 nm, by axis, ε is 16 + 18i across c and −5.5 + 18i along c. Depending on the polarisation, it reflects 47% across c and 59% along c, a contrast of 12 points.", "The absorption of a small sphere of it in water has no strong, clear peak between 0.5 and 5 eV, but rises to 53 μm² per μm³ by 5 eV. The sphere's plasmon needs ε₁ near −3.5 and a small ε₂.", "From 1.59 eV to 2.76 eV, ε₁ is negative for one polarisation and positive for another, and that is the widest of several such stretches. But to count as hyperbolic it has to be larger in size than ε₂ in both, and no such range is 0.05 eV wide. Within that stretch it comes nearest at 1.96 eV, where ε is 16 + 18i across c and −5.5 + 18i along c.", "The remaining notes are on the crystal's structure and ground state.", "Learned potentials relaxed some other structures of this formula and put them higher, and DFT didn't calculate them, so one may still be lower.", "Spin–orbit coupling takes the ground state's density of states at the Fermi level from 0.43 to 1.04 per eV per atom. So large a change may come from a sharp peak, and is then unreliable."]}, "run_times": {"this_property": ["r²SCAN single point with independent-particle optics (12 atoms, 363 k-points, 92 empty bands): 39 min on 4 vCPUs (AMD EPYC)."]}}